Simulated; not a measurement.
{"formula": "V5O12", "space_group": "C2", "property": "effective masses", "method": {"name": "r²SCAN+U without spin–orbit coupling or phonons, as the bare bands' conductivity masses, averaged over each edge's carriers at 300 K", "program": "The DFT code and BoltzTraP2 26.3.1"}, "notes": ["A carrier's mass is the harmonic mean over directions.", "The distance to the next band is the least at one k-point, among the states within 0.1 eV of the edge.", "A density-of-states mass is that of one band with both spins which would hold as many carriers.", "The moments are held in their order, which a real crystal may have lost at 300 K. Another order, even of nearly the same energy, can halve or double a heavy mass.", "Values are capped at 50 mₑ. A heavier mass is only rough, and the interpolation's noise can make it far too light.", "These masses can depend strongly on the U, and with the same U two codes differed by a quarter in one of our tests. Real carriers in such a crystal may hop as small polarons, which are left out.", "Coordinates of k are in the reciprocal axes of the conventional cell.", "The remaining notes are on the crystal's structure and ground state.", "r²SCAN+U can choose the wrong magnetic order, or give one to a crystal that really has none.", "A U can give moments to a compound with one d electron that really has none, as it does the metal SrVO₃, and VO₂, whose ions really pair."], "caution": "Some of these results are doubtful; see the notes after them.", "values": {"electron_mass_mₑ": 5.9, "electron_masses_by_direction_mₑ": {"at 6° from a": 4.6, "along b": 5.2, "at 6° from the normal to the ab plane": 10}, "electron_density_of_states_mass_mₑ": 5.3, "effective_density_of_conduction_states_at_300_K_per_cm3": 3.1e+20, "conduction_bottom_at": "zone-boundary point k = (0.5, 0.5, −0.5)", "distance_to_the_next_conduction_band_of_its_spin_eV": 0.01, "distance_to_the_conduction_bottom_of_the_other_spin_eV": 0.05, "hole_mass_mₑ": 6.4, "hole_masses_by_direction_mₑ": {"along a": 2.3, "along b": 35, "normal to the ab plane": "over 50"}, "hole_density_of_states_mass_mₑ": 8.1, "effective_density_of_valence_states_at_300_K_per_cm3": 5.8e+20, "valence_top_at": "near k = (0.58, 0.03, −0.22)", "distance_to_the_next_valence_band_of_its_spin_eV": 1.39, "distance_to_the_valence_top_of_the_other_spin_eV": 1.39}, "structure": {"cell": {"a": 5.37, "b": 8.171, "c": 8.945, "beta": 95.15}, "sites": [["V", "2a", 0, 0, 0], ["V", "2a", 0, 0.3849, 0], ["V", "2b", 0, 0.8193, 0.5], ["V", "4c", 0.2083, 0.1686, 0.2809], ["O", "4c", 0.048, 0.1911, 0.8678], ["O", "4c", 0.0487, 0.6859, 0.3569], ["O", "4c", 0.1141, 0.0131, 0.3745], ["O", "4c", 0.166, 0.5182, 0.888], ["O", "4c", 0.1779, 0.331, 0.4018], ["O", "4c", 0.1841, 0.862, 0.8965]], "relaxed_in": "r²SCAN+U (U = 1 eV on V)", "starting_structure": "a calculated one from the Alexandria database"}, "ground_state": {"method": "r²SCAN+U", "program": "dft", "energy_above_hull_meV_per_atom": 109, "magnetic_order": "ferromagnetic", "kind_of_order_is_decided_in_this_method": false}, "notes_on_the_results": {"notes": ["Holes, whose edge lies at a point near k = (0.58, 0.03, −0.22): 2.29 mₑ along a, 34.6 along b and 740 normal to the ab plane, with a harmonic mean of 6.41. Their density-of-states mass, that of one band with both spins which would hold as many carriers as all their valleys do, is 8.08 mₑ. At the edge's own wavevector, the next band of its spin lies 1.60 eV lower. Among the states within 0.1 eV of the edge, that vertical distance falls to about 1.39 eV. The other spin's edge lies about 1.39 eV lower.", "HSE06 puts the valence top near k = (0.53, 0, 0.33), so the holes' masses may differ from these.", "The gap of these bands, 0.76 eV, is well under HSE06's, 2.00, but HSE06 can overstate the gaps of such compounds, so either may be the nearer.", "The remaining notes are on the crystal's structure and ground state.", "Another structure of this formula, one from the Materials Project in space group P2_1/c, lies 81 meV per atom below the crystal.", "The magnetic order is undecided, since the lowest states are too close to rank with confidence."], "on_the_method": {"known_error": "We have no test on magnets or on bands as narrow as its electrons' and holes', whose masses depend strongly on the functional and the U, and whose real carriers often hop as small polarons."}}, "run_times": {"this_property": ["r²SCAN+U single point with band energies, 6 runs (17 atoms, 240 k-points, spin-polarised): from 21 s (bands at 1 k-point) to 79 s (bands at 320 k-points) on 16 vCPUs (AMD EPYC), summing to 5.0 min.", "BoltzTraP2, band interpolation and Boltzmann transport (17 atoms, 9 bands, 596 irreducible k-points): 9 s on 4 vCPUs (AMD EPYC).", "Together these used 81 vCPU-minutes."]}}